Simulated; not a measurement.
{"formula": "GdPdZn", "space_group": "P-62m", "property": "relaxed structure and formation energy", "method": {"name": "r²SCAN", "program": "dft", "known_error": "On alloys and other crystals with few anions or none in our tests, it missed measured formation enthalpies by 0.05 eV per atom and volumes by 1.5% on average. Its competing phases and elements may have used one too. Put on one zero, their energies agreed within 0.13 meV per atom in nine of ten, but about one magnetic run in fifty ended in another state."}, "notes": ["A learned potential took the relaxation's first steps, and DFT finished it. No distortion of lower symmetry was looked for, except any that an order of spins or orbitals brings, so the crystal may be unstable against one.", "The hull is built from a list of measured and predicted phases of these elements, in the same method. Most of those were relaxed by a learned potential and then loosely by DFT, which in a few left the potential's cell as it was.", "In our tests the cohesive energies of 22 transition metals missed by 0.4 eV per atom on average, and a compound carries its elements' errors in proportion.", "The states at the Fermi level are averaged over about 0.1 eV.", "A label such as Pd1 counts that element's sites, in the structure's order.", "A real form can lie above another if it is made at high pressure or temperature. DFT can also misrank two forms, as r²SCAN puts rutile above anatase, and hcp Co above bcc.", "A non-collinear magnetic order, of which none was calculated, may be lower.", "r²SCAN can choose the wrong magnetic order in a metal."], "structure": {"cell": {"a": 7.306, "c": 3.866}, "sites": [["Gd", "3f", 0.4068, 0, 0], ["Pd", "1a", 0, 0, 0], ["Pd", "2d", "1/3", "2/3", 0.5], ["Zn", "3g", 0.753, 0, 0.5]], "relaxed_in": "r²SCAN", "before_relaxation": {"source": "a calculated one from the Materials Project", "space_group": "P-62m", "cell": {"a": 7.3, "c": 3.881}, "sites": [["Gd", "3f", 0.405, 0, 0], ["Pd", "1a", 0, 0, 0], ["Pd", "2d", "1/3", "2/3", 0.5], ["Zn", "3g", 0.7516, 0, 0.5]]}}, "values": {"formation_energy_eV_per_atom": -0.714, "energy_above_hull_meV_per_atom": 10, "cohesive_energy_eV_per_atom": 3.91, "band_gap_eV": 0.0, "states_at_fermi_level_per_eV_per_atom": 0.64, "unenhanced_sommerfeld_coefficient_mJ_per_K2_per_mol_of_atoms": 1.51, "density_g_per_cm3": 9.17, "volume_Å3_per_atom": 19.85, "magnetic_order": "antiferromagnetic", "kind_of_order_is_decided_in_this_method": true, "net_moment_μB_per_formula_unit": 0.0, "dimensions_of_bonding": 3, "is_polar": false, "nearest_neighbours_Å": {"Pd–Zn": 2.64, "Gd–Pd": 2.94}, "neighbours": {"Gd": "5 Pd (4 at 2.94 and 1 at 2.97 Å) and 6 Zn (2 at 3.18 and 4 at 3.23 Å)", "Pd1": "6 Zn at 2.64 Å and 3 Gd at 2.97 Å", "Pd2": "3 Zn at 2.80 Å and 6 Gd at 2.94 Å", "Zn": "4 Pd (2 at 2.64 and 2 at 2.80 Å), 2 Zn at 3.12 Å and 6 Gd (2 at 3.18 and 4 at 3.23 Å)"}, "shortest_distances_of_other_pairs_Å": {"Gd–Gd": 3.84, "Pd–Pd": 3.87}, "lowest_mixture_of_other_formulas": [{"formula": "GdPdZn2", "space_group": "Cmcm", "share_of_atoms": 0.667, "formation_energy_eV_per_atom": -0.594, "structure_is_from": "Alexandria"}, {"formula": "GdPd", "space_group": "Cmcm", "share_of_atoms": 0.333, "formation_energy_eV_per_atom": -0.849, "structure_is_from": "the Materials Project"}], "energy_above_that_mixture_meV_per_atom": -34}, "notes_on_the_results": {"notes": ["The formation energy is relative to ferromagnetic hcp Gd, fcc Pd (ferromagnetic in r²SCAN, unlike the real metal; the moments lower it by about 10 meV per atom) and hcp Zn.", "The crystal lies 10 meV per atom above another structure of this formula, one built by analogy with a form of CePdZn, in space group Pnma. That structure has a formation energy of −0.723 eV per atom and 19.8 Å³ per atom, and is listed with 12 atoms in its primitive cell. On its own mesh of k-points, that structure's gap is zero in r²SCAN.", "The relaxed crystal is itself among the listed phases, one from the Materials Project, and the Materials Project or the COD lists a sample in its space group."]}, "run_times": {"relaxation_and_ground_state": ["r²SCAN single point, 4 runs (9 atoms, spin-polarised): from 17 s (54 k-points) to 73 s (637 k-points) on 4 vCPUs (AMD EPYC), summing to 2.9 min.", "r²SCAN single point, 12 runs (spin-polarised): from 15 s (9 atoms, 360 k-points, light settings) to 1.7 min (18 atoms, 384 k-points) on 16 vCPUs (AMD EPYC), summing to 9.1 min.", "r²SCAN relaxation, 5 runs (spin-polarised): from 22 s (9 atoms, 250 k-points, 6 steps) to 2.7 min (18 atoms, 384 k-points, 4 steps) on 16 vCPUs (AMD EPYC), summing to 5.6 min.", "r²SCAN single point with band energies (18 atoms, 384 k-points, bands at 115 k-points, spin-polarised): 2.7 min on 16 vCPUs (AMD EPYC).", "Together these used 4.8 vCPU-hours."]}}